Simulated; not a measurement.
{"formula": "Ba2CaSnTe4", "space_group": "P2/m", "property": "band gap", "method": {"name": "HSE06, without phonons or spin–orbit coupling, but for the values that name the coupling", "program": "dft", "known_error": "In our tests on 150 semiconductors to which it gave 1 to 4 eV, HSE06 missed the measured gap by 0.3 eV on average, and was up to about 1 eV too narrow in ionic ones."}, "notes": ["The change that spin–orbit coupling makes to the gap is from HSE06 made self-consistent with it.", "In our tests on 16 gaps under 4 eV, HSE06 with the coupling was 0.2 eV narrower than measured on average, and it can be 1 eV narrower in an ionic crystal.", "Coordinates of k are in the reciprocal axes of the conventional cell."], "structure": {"cell": {"a": 8.196, "b": 4.719, "c": 8.21, "beta": 109.31}, "sites": [["Ba", "1a", 0, 0, 0], ["Ba", "1f", 0, 0.5, 0.5], ["Ca", "1e", 0.5, 0.5, 0], ["Sn", "1g", 0.5, 0, 0.5], ["Te", "2m", 0.2755, 0, 0.7593], ["Te", "2n", 0.2747, 0.5, 0.2568]], "relaxed_in": "r²SCAN+rVV10", "starting_structure": "a calculated one from the Alexandria database"}, "values": {"band_gap_eV": 2.04, "gap_type": "indirect", "valence_top_at": "zone-boundary point k = (0, 0, 0.5)", "conduction_bottom_at": "Γ", "least_direct_gap_eV": 2.35, "least_direct_gap_at": "zone-boundary point k = (0, 0, 0.5)", "band_gap_with_spin_orbit_eV": 1.96, "least_direct_gap_with_spin_orbit_eV": 2.21}, "ground_state": {"method": "r²SCAN+rVV10", "program": "dft", "energy_above_hull_meV_per_atom": 48, "band_gap_eV": 1.69, "band_gap_with_spin_orbit_eV": 1.63, "magnetic_order": "none"}, "run_times": {"this_property": ["HSE06 single point with band energies, 2 runs (8 atoms): 14 s (12 k-points, bands at 1 k-point) and 36 s (45 k-points, bands at 11 k-points) on 16 vCPUs (AMD EPYC).", "HSE06+SOC single point with band energies (8 atoms, 12 k-points, bands at 1 k-point): 72 s on 16 vCPUs (AMD EPYC).", "Together these used 33 vCPU-minutes."]}}